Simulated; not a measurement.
{"material": "ZrO2 with Er on 6.25% of the cation sites and compensating vacancies on 1.56% of the O sites, stress-free", "series": ["ZrO2 with 2 X on cation sites and 1 anion vacancy, in a cell of 32 formula units, stress-free: the element X changes", "Fluorite oxides with 2 Er on cation sites and 1 anion vacancy, in a cell of 32 formula units, stress-free: the host changes", "ZrO2 with 2n Er on cation sites and n anion vacancies, in a cell of 32 formula units, stress-free: the number n changes"], "method": "Plane-wave PAW DFT in our DFT code, with static nuclei, in a neutral periodic cell of 32 formula units, Zr30Er2O63. Structures were searched with the learned potential PET-MAD, which also proposed the steps, and relaxed on r²SCAN+rVV10's forces at the k-point (¼, ¼, ¼). Values in r²SCAN, PBEsol and LDA are each relaxed again in that functional, on its own lattice, and HSE06's are single points on the r²SCAN+rVV10 structures. Energies, gaps and charges are taken on four k-points that include Γ, after a search for lower electronic states, which also tries spin in the main method, and in the others if the gap is narrow. A gap is between the last filled and the first empty level there, a defect's included. The smooth cutoff is centred at 570 eV, or 510 eV in HSE06. The cell's edges are free and its angles held. The polar phase's long axis is a, its polar and spacer layers alternate along b, and its polar axis is c. Space groups are those of the pure oxides. The starting state was tested for a plateau by relaxing its atoms further, towards 0.001 eV/Å, and then its cell if they moved, and any fall of over 0.5 meV per formula unit was kept. The reversed states and any minimum on a route weren't tested so. The cations are in one fixed quasi-random arrangement. The 4f shell of Er is held in the core. Coordinations are Hoppe's effective ones, with their weighted bond lengths. The dopants' and vacancies' sites aren't searched again in the reversed state, so it can differ in energy. Uniform reversal is a climbing elastic band on which the rows of anions along c are held in step, as is the ions' net shift along a and b. The atoms are otherwise free. A barrier is its top over the starting state. That top wasn't tested for a second unstable direction, so a lower way may lie beside it. The polarisation is half the charge that a reversal moves along c, by Berry phases. Those phases, and the images' and the reversed state's energies, are at (¼, ¼, ¼). The steepest slope is the field along c at which the band's own path would run downhill throughout. Nothing is relaxed in a field, so it only estimates the intrinsic coercive field. Real films switch by nuclei and moving walls, at lower fields. The free path holds no atoms, and its barrier depends on the cell's size. It was searched with PET-MAD, on which its way between the saddles rests. The other methods have only the saddle that is highest in the main one.", "known_errors": ["The checks against measurements give mean differences, for r²SCAN+rVV10 unless another method is named. Our marks were set beforehand. A value's is in brackets, and changes between compositions or stresses have to be within 50% of their size, with 80% going the right way.", "The polarisation by the tetragonal route, against spontaneous ones inferred from Y-doped HfO2 films: 12% off on 3 values (mark 20%). This met our marks.", "That polarisation, against √3 times the remanent one of (111) HfO2 films with Ce, Y or Zr: 2.1 times as large on 5 values (mark 20%); the changes are 46% off; 2 of 2 go the right way. This missed our marks. A remanent value counts only the part of a film that is polar and switches.", "The steepest slope of a uniform reversal's energy against its polarisation, on the route where it's least, against the coercive fields along c of (111) HfO2 films with Ce, Y or Zr: 7.7 times as large on 5 values (mark 50%). This missed our marks. Films switch by nuclei and moving walls.", "Barriers have no measured values. Other dopants weren't checked, nor the effects of vacancies or strain.", "VASP's r²SCAN+rVV10 differs by 4% on 22 barriers (of 74 meV per formula unit on average).", "In undoped crystals, on 24 barriers (of 106 meV per formula unit on average), the differences from the RPA are 5% for r²SCAN+rVV10, 7% for r²SCAN, 5% for PBEsol, 9% for LDA and 12% for HSE06.", "The free path is searched twice, the second time harder, and the lower sound one is kept. ", "Our DFT code warns that the Berry phases' mesh is coarse, but 2×2×4 k-points changed 15 polarisations by 0.3% at most.", "Another quasi-random arrangement of the dopants changed 48 uniform barriers by 11% on average, and 37 meV per formula unit at most."], "starting_state": {"r²SCAN+rVV10": {"a_b_c_A": [5.279, 5.075, 5.109], "volume_per_cation_site_A3": 34.22, "by_element": {"Er": {"coordination": 6.4, "bond_A": 2.251, "bader_charge_e": 2.2}, "Zr": {"coordination": 6.6, "bond_A": 2.144, "bader_charge_e": 2.69}, "O": {"coordination": 3.4, "bond_A": 2.147, "bader_charge_e": -1.35}}, "mean_anion_shifts_from_fluorite_A": {"tetragonal_along_a": 0.345, "polar_along_c": 0.27, "antipolar_along_c": 0.263}}, "gap_eV": {"r²SCAN+rVV10": 3.72, "HSE06": 4.83}}, "uniform_reversal": {"by the tetragonal structure": {"motion": "The threefold oxygens go back through their fluorite sites, and the same layers end polar.", "barrier_meV_per_formula_unit": {"r²SCAN+rVV10": 30.5, "r²SCAN": 30.5, "PBEsol": 30.1, "HSE06": 30.6}, "polarisation_uC_per_cm2": {"r²SCAN+rVV10": 48.3, "r²SCAN": 46.6, "PBEsol": 49.1, "LDA": 50.6}, "steepest_slope_as_a_field_there_and_back_MV_per_cm": {"r²SCAN+rVV10": [7.7, 6.0], "r²SCAN": [7.5, 6.0], "PBEsol": [7.6, 6.1], "LDA": [8.6, 8.2]}, "reversed_state's_energy_meV_per_formula_unit": {"r²SCAN+rVV10": 12.4, "r²SCAN": 12.3, "PBEsol": 11.5, "LDA": 11.1}, "r²SCAN+rVV10": {"tetragonal_minimum": "yes", "anions'_mean_travel_against_the_cations_A": 0.531, "effective_charge_of_an_anion_over_that_travel_e": -1.97, "images": {"charge_switched_uC_per_cm2": [0.0, 6.2, 12.3, 18.2, 23.7, 35.3, 46.9, 58.5, 67.5, 74.9, 83.2, 90.1, 96.5], "energy_meV_per_formula_unit": [0.0, 4.8, 14.4, 21.9, 24.3, 15.6, 7.5, 15.2, 26.4, 30.4, 25.3, 16.7, 12.4], "largest_force_left_eV_per_A": 0.03}}, "top": {"r²SCAN+rVV10": {"a_b_c_A": [5.243, 5.104, 5.113], "volume_per_cation_site_A3": 34.2, "by_element": {"Er": {"coordination": 6.7, "bond_A": 2.256, "bader_charge_e": 2.21}, "Zr": {"coordination": 6.4, "bond_A": 2.139, "bader_charge_e": 2.69}, "O": {"coordination": 3.3, "bond_A": 2.145, "bader_charge_e": -1.35}}, "mean_anion_shifts_from_fluorite_A": {"tetragonal_along_a": 0.292, "polar_along_c": -0.136, "antipolar_along_c": -0.108}}, "gap_eV": {"r²SCAN+rVV10": 4.08, "HSE06": 5.18}}}, "with the layers changing roles": {"motion": "The spacer layers turn polar as the polar ones turn into spacers. Halfway is the Pbcn structure, or the tetragonal one where the antipolar shift vanishes.", "barrier_meV_per_formula_unit": {"r²SCAN+rVV10": 33.1, "r²SCAN": 32.6, "PBEsol": 32.8, "HSE06": 32.7}, "polarisation_uC_per_cm2": {"r²SCAN+rVV10": 47.8, "r²SCAN": 45.9, "PBEsol": 48.5, "LDA": 50.2}, "steepest_slope_as_a_field_there_and_back_MV_per_cm": {"LDA": [8.5, 6.6]}, "reversed_state's_energy_meV_per_formula_unit": {"r²SCAN+rVV10": 15.2, "r²SCAN": 14.7, "PBEsol": 15.6, "LDA": 16.5}, "no_field": "In r²SCAN+rVV10, r²SCAN and PBEsol the band takes another way, or is too irregular for one.", "antipolar_shift_near_halfway_A": {"r²SCAN+rVV10": 0.01, "r²SCAN": 0.01, "PBEsol": 0.02, "LDA": 0.04}, "r²SCAN+rVV10": {"anions'_mean_travel_against_the_cations_A": 0.527, "effective_charge_of_an_anion_over_that_travel_e": -1.97, "images": {"charge_switched_uC_per_cm2": [0.0, 0.3, 2.2, 6.0, 0.2, 4.3, 10.1, 16.0, 24.7, 52.3, 74.4, 83.7, 95.6], "energy_meV_per_formula_unit": [0.0, 0.0, 0.8, 4.2, 0.0, 2.4, 10.4, 19.3, 25.4, 12.3, 33.1, 26.3, 15.2], "largest_force_left_eV_per_A": 0.07}}, "top": {"r²SCAN+rVV10": {"a_b_c_A": [5.249, 5.107, 5.11], "volume_per_cation_site_A3": 34.24, "by_element": {"Er": {"coordination": 6.7, "bond_A": 2.26, "bader_charge_e": 2.21}, "Zr": {"coordination": 6.3, "bond_A": 2.137, "bader_charge_e": 2.69}, "O": {"coordination": 3.3, "bond_A": 2.144, "bader_charge_e": -1.35}}, "mean_anion_shifts_from_fluorite_A": {"tetragonal_along_a": 0.296, "polar_along_c": -0.132, "antipolar_along_c": 0.118}}, "gap_eV": {"r²SCAN+rVV10": 4.04, "HSE06": 5.15}}}, "across the cation planes": {"motion": "The threefold oxygens go on through a plane of cations, by the Pbcm structure. That moves charge the opposite way to the other two routes.", "barrier_meV_per_formula_unit": {"r²SCAN+rVV10": 133.2, "r²SCAN": 145.1, "PBEsol": 136.8, "LDA": 134.5, "HSE06": 165.3}, "polarisation_uC_per_cm2": {"r²SCAN+rVV10": 66.5, "r²SCAN": 67.7, "PBEsol": 66.3, "LDA": 66.6}, "steepest_slope_as_a_field_there_and_back_MV_per_cm": {"r²SCAN+rVV10": [15.3, 14.0], "r²SCAN": [16.1, 15.0], "PBEsol": [15.8, 14.7], "LDA": [16.2, 14.7]}, "reversed_state's_energy_meV_per_formula_unit": {"r²SCAN+rVV10": 2.3, "r²SCAN": 2.4, "PBEsol": 2.2, "LDA": 2.0}, "r²SCAN+rVV10": {"anions'_mean_travel_against_the_cations_A": 0.718, "effective_charge_of_an_anion_over_that_travel_e": -2.01, "images": {"charge_switched_uC_per_cm2": [0.0, 8.2, 18.5, 31.8, 48.1, 66.4, 84.2, 100.4, 114.2, 124.9, 133.0], "energy_meV_per_formula_unit": [0.0, 7.3, 33.6, 76.0, 115.7, 133.1, 116.0, 75.3, 34.4, 9.4, 2.3], "largest_force_left_eV_per_A": 0.07}}, "top": {"r²SCAN+rVV10": {"a_b_c_A": [5.312, 5.021, 5.01], "volume_per_cation_site_A3": 33.41, "by_element": {"Er": {"coordination": 6.3, "bond_A": 2.26, "bader_charge_e": 2.2}, "Zr": {"coordination": 6.1, "bond_A": 2.126, "bader_charge_e": 2.67}, "O": {"coordination": 3.1, "bond_A": 2.118, "bader_charge_e": -1.34}}, "mean_anion_shifts_from_fluorite_A": {"tetragonal_along_a": 0.361, "polar_along_c": 0.617, "antipolar_along_c": 0.617}}, "gap_eV": {"r²SCAN+rVV10": 3.55, "HSE06": 4.6}}}}, "easiest_uniform_route": {"r²SCAN+rVV10": "by the tetragonal structure", "r²SCAN": "by the tetragonal structure", "PBEsol": "by the tetragonal structure", "HSE06": "by the tetragonal structure"}, "lowest_free_path_found": {"search": "PET-MAD relaxed 14 paths, towards 3 reversed states. The one that was kept, by its r²SCAN+rVV10 top, began as the route by the tetragonal structure, taken as a moving front. It has 2 high summits in PET-MAD, of which r²SCAN+rVV10 refined 1.", "barrier_meV_per_formula_unit": {"r²SCAN+rVV10": 27.1, "r²SCAN": 27.5, "PBEsol": 26.7, "LDA": 22.1, "HSE06": 27.5}, "r²SCAN+rVV10": {"barrier_eV_per_cell": 0.87, "barrier_over_the_lowest_uniform_one": 0.89, "rows_of_oxygen_at_the_top": {"under a fifth of the way": 0, "on their way": 6, "over four fifths of the way": 2}}, "top": {"r²SCAN+rVV10": {"a_b_c_A": [5.242, 5.102, 5.114], "volume_per_cation_site_A3": 34.19, "by_element": {"Er": {"coordination": 6.7, "bond_A": 2.262, "bader_charge_e": 2.21}, "Zr": {"coordination": 6.4, "bond_A": 2.14, "bader_charge_e": 2.69}, "O": {"coordination": 3.3, "bond_A": 2.147, "bader_charge_e": -1.35}}, "mean_anion_shifts_from_fluorite_A": {"tetragonal_along_a": 0.293, "polar_along_c": -0.142, "antipolar_along_c": -0.114}}, "gap_eV": {"r²SCAN+rVV10": 4.15, "HSE06": 5.25}}}, "changes": {"from": "ZrO2, stress-free", "the barrier to uniform reversal by the tetragonal structure, in meV per formula unit": {"r²SCAN+rVV10": -11.7, "r²SCAN": -10.3, "PBEsol": -11.4, "HSE06": -10.5, "methods_agree_on_the_sign": "yes"}, "the barrier to uniform reversal with the layers changing roles, in meV per formula unit": "Not compared, as the two cases' bands pass by different structures halfway.", "the barrier to uniform reversal across the cation planes, in meV per formula unit": {"r²SCAN+rVV10": 4.1, "r²SCAN": 2.7, "PBEsol": 2.0, "LDA": 3.8, "HSE06": 1.5, "methods_agree_on_the_sign": "too close to tell"}, "the barrier on the lowest free path found, in meV per formula unit": {"r²SCAN+rVV10": -15.1, "r²SCAN": -13.3, "PBEsol": -14.9, "LDA": -16.2, "HSE06": -13.4, "methods_agree_on_the_sign": "yes", "note": "The two paths differ in kind, as only one has its rows in step at its top."}, "the polarisation that reverses by the tetragonal structure, in μC/cm²": {"r²SCAN+rVV10": -5.4, "r²SCAN": -5.1, "PBEsol": -5.4, "LDA": -5.8, "methods_agree_on_the_sign": "yes"}, "the polarisation that reverses across the cation planes, in μC/cm²": {"r²SCAN+rVV10": 0.0, "r²SCAN": -0.1, "PBEsol": 0.1, "LDA": 0.5, "methods_agree_on_the_sign": "too close to tell"}}, "r²SCAN+rVV10_structure_at_the_top_by_the_tetragonal_structure": {"cell_A": [[10.486, 0.0, 0.0], [0.0, 10.207, 0.0], [0.0, 0.0, 10.225]], "fractional_positions": {"Er": "0.9896 0.0062 0.0261; 0.2501 0.5084 0.2808", "Zr": "0.9912 0.0058 0.5289; 0.0147 0.2457 0.2777; 0.0028 0.2529 0.7758; 0.9940 0.5082 0.0295; 0.9918 0.5032 0.5246; 0.0114 0.7510 0.2738; 0.0066 0.7461 0.7774; 0.2557 0.0028 0.2754; 0.2556 0.0004 0.7720; 0.2346 0.2359 0.0103; 0.2405 0.2446 0.5287; 0.2571 0.5068 0.7793; 0.2416 0.7502 0.0254; 0.2404 0.7424 0.5279; 0.4918 0.0049 0.0258; 0.4899 0.0037 0.5261; 0.5123 0.2407 0.2834; 0.5017 0.2496 0.7786; 0.5105 0.5111 0.0152; 0.4921 0.5045 0.5241; 0.5093 0.7425 0.2758; 0.5045 0.7517 0.7724; 0.7633 0.0077 0.2821; 0.7574 0.0064 0.7765; 0.7373 0.2465 0.0315; 0.7408 0.2445 0.5318; 0.7611 0.5051 0.2776; 0.7604 0.5085 0.7772; 0.7428 0.7544 0.0256; 0.7421 0.7458 0.5249", "O": "0.1441 0.1226 0.1494; 0.1069 0.1102 0.3958; 0.1425 0.1121 0.6450; 0.1107 0.1253 0.8932; 0.1107 0.3696 0.1310; 0.1585 0.3531 0.3881; 0.0830 0.3575 0.6269; 0.1578 0.3640 0.8754; 0.1409 0.6241 0.1403; 0.1046 0.6198 0.4005; 0.1445 0.6110 0.6477; 0.1075 0.6171 0.8957; 0.0969 0.8630 0.1361; 0.1718 0.8576 0.3787; 0.0841 0.8572 0.6266; 0.1598 0.8612 0.8776; 0.3904 0.1543 0.1430; 0.3573 0.1337 0.4004; 0.3934 0.1316 0.6512; 0.3542 0.1256 0.8952; 0.4159 0.3898 0.3695; 0.3377 0.3864 0.6341; 0.3991 0.3783 0.9066; 0.3985 0.6151 0.1471; 0.3638 0.6432 0.4058; 0.3944 0.6294 0.6528; 0.3601 0.6323 0.8994; 0.3373 0.8972 0.1214; 0.4220 0.8987 0.3662; 0.3374 0.8872 0.6248; 0.4100 0.8895 0.8750; 0.6399 0.1118 0.1516; 0.6117 0.1112 0.4039; 0.6400 0.1179 0.6532; 0.6008 0.1280 0.9029; 0.5743 0.3607 0.1314; 0.6692 0.3545 0.3773; 0.5832 0.3591 0.6299; 0.6546 0.3757 0.8862; 0.6507 0.6161 0.1429; 0.6078 0.6094 0.3935; 0.6442 0.6141 0.6436; 0.6108 0.6272 0.8913; 0.5790 0.8532 0.1218; 0.6683 0.8529 0.3713; 0.5850 0.8590 0.6251; 0.6563 0.8726 0.8824; 0.8853 0.1467 0.1556; 0.8601 0.1383 0.4047; 0.8928 0.1357 0.6509; 0.8486 0.1426 0.8969; 0.8359 0.3975 0.1199; 0.9179 0.3969 0.3688; 0.8351 0.3919 0.6268; 0.9132 0.3973 0.8747; 0.8971 0.6366 0.1513; 0.8559 0.6351 0.4008; 0.8942 0.6355 0.6495; 0.8574 0.6362 0.9017; 0.8323 0.8916 0.1306; 0.9199 0.8972 0.3723; 0.8301 0.8982 0.6166; 0.9048 0.8883 0.8656"}}, "run_times": ["tighter r²SCAN+rVV10 relaxations of the phases in our DFT code, 12 runs (95 atoms): 47 to 155 s each on 8 vCPUs (AMD EPYC, Intel Xeon).", "one route's r²SCAN+rVV10 relaxations and elastic bands in our DFT code, with starts and steps from PET-MAD, 3 runs (95 atoms): 606 to 898 s each on 8 vCPUs (AMD EPYC).", "a search for paths with PET-MAD, and its r²SCAN+rVV10 saddles in our DFT code, 2 runs (95 atoms): 1,328 to 1,482 s each on 16 vCPUs (AMD EPYC).", "r²SCAN+rVV10 single points in our DFT code, with a search for lower electronic states and Bader charges (95 atoms): 855 s on 16 vCPUs (AMD EPYC).", "the phases, bands and saddle relaxed again in r²SCAN, in our DFT code, with steps from PET-MAD (95 atoms): 1,891 s on 8 vCPUs (AMD EPYC).", "tighter r²SCAN relaxations of the phases in our DFT code (95 atoms): 296 s on 8 vCPUs (AMD EPYC).", "r²SCAN single points in our DFT code, with a search for lower electronic states (95 atoms): 220 s on 16 vCPUs (AMD EPYC).", "the phases, bands and saddle relaxed again in PBEsol, in our DFT code, with steps from PET-MAD (95 atoms): 731 s on 8 vCPUs (AMD EPYC).", "tighter PBEsol relaxations of the phases in our DFT code (95 atoms): 297 s on 8 vCPUs (Intel Xeon).", "PBEsol single points in our DFT code, with a search for lower electronic states (95 atoms): 186 s on 16 vCPUs (AMD EPYC).", "the phases, bands and saddle relaxed again in LDA, in our DFT code, with steps from PET-MAD (95 atoms): 1,330 s on 8 vCPUs (AMD EPYC).", "tighter LDA relaxations of the phases in our DFT code (95 atoms): 684 s on 8 vCPUs (Intel Xeon).", "LDA single points in our DFT code, with a search for lower electronic states (95 atoms): 149 s on 16 vCPUs (AMD EPYC).", "HSE06 single points in our DFT code, with a search for lower electronic states (95 atoms): 53 s on one H200.", "r²SCAN+rVV10 single points in our DFT code, with a search for lower electronic states and Berry phases (95 atoms): 1,005 s on 16 vCPUs (AMD EPYC).", "r²SCAN single points in our DFT code, with a search for lower electronic states and Berry phases (95 atoms): 617 s on 16 vCPUs (AMD EPYC).", "PBEsol single points in our DFT code, with a search for lower electronic states and Berry phases (95 atoms): 541 s on 16 vCPUs (AMD EPYC).", "LDA single points in our DFT code, with a search for lower electronic states and Berry phases (95 atoms): 827 s on 16 vCPUs (Intel Xeon).", "r²SCAN+rVV10 single points in our DFT code, with a search for lower electronic states, 2 runs (95 atoms): 78 to 79 s each on 16 vCPUs (AMD EPYC)."]}